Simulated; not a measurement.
{"series": "cyclo[CCHCHCHCH]* → cyclo[CCCHCHCH]* + H* on NiSi(111)", "what_changes": "the layer that covers the face", "about": "These values are gathered from the members' own records, and the series may have further members that aren't given here. A pair of members is compared in the methods that have both. The methods disagree on it if two put it in opposite orders, each by more than any stated margin, and it's otherwise too close to tell if one is within that margin. Signs are counted likewise. A percentage is null where the mean size is within the margin. Agreement between methods doesn't show that they're right.", "quantities": [{"quantity": "the top above the reactants, in eV", "methods_and_checks": ["Plane-wave PAW DFT. rev-vdW-DF2 made the structures and vibrations, from starts that learned potentials proposed, and r²SCAN+rVV10, optB88-vdW and RPBE are single points on those structures. optB88-vdW is close kin to rev-vdW-DF2, so their agreement shows little. RPBE has no dispersion, so it binds large fragments too weakly, to the slab and to each other. A star marks what is adsorbed. Energies are electronic, with no zero-point energy unless they say so. PET-MAD ran with D3 dispersion. A covered cell keeps its whole layer, and no barrier to getting through that is counted. Against 15 barriers of small molecules on Ru, Rh, Ir and NiAl, derived from measurements (three are those of functionals that match molecular beams, one of them RPBE), the mean absolute error was 0.41 eV (46% of the mean size) in rev-vdW-DF2, 0.50 (55%) in r²SCAN+rVV10, 0.35 (39%) in optB88-vdW and 0.16 (18%) in RPBE. On average rev-vdW-DF2 put the 7 from the gas 0.56 eV (77%) too low, the 5 splittings on the surface 0.29 eV (31%) too low and the 3 recombinations 0.28 eV (22%) too high. In rev-vdW-DF2, 29 differences between them of over 0.2 eV (0.87 on average) were 58% off, and 86% had the right sign. So rev-vdW-DF2 missed our pass mark (0.2 eV and 25%, with differences under 50% off and 85% right in sign). RPBE met it. Trends between faces are barely tested. No measured case had a halogen, a precursor or a large ligand, or was on Mo or a silicide. That check is of clean faces. Among spectators only two values were checked, water's binding among O on Ru and CO's barrier to burning among O on Rh (with 0.44 of a layer, against the measured 0.5), and the mean absolute error was 0.18 eV (20% of the mean size) in rev-vdW-DF2, 0.33 (37%) in r²SCAN+rVV10, 0.18 (21%) in optB88-vdW and 0.27 (30%) in RPBE. These are too few for a pass."], "members": [{"member": "none", "rev-vdW-DF2": 0.87, "r²SCAN+rVV10": 0.93, "optB88-vdW": 0.92, "RPBE": 0.88}, {"member": "Si*, 15 in the cell, or 13.0 a nm²", "note": "Its own record lists doubts.", "rev-vdW-DF2": 1.13, "r²SCAN+rVV10": 1.24, "optB88-vdW": 1.18, "RPBE": 1.21}], "agreement": {"margin": 0.05, "all methods but RPBE": {"on_each_member's_sign": {"agree": 2, "disagree": 0}, "on_each_pair's_order": {"agree": 1, "disagree": 0}}, "all methods": {"on_each_member's_sign": {"agree": 2, "disagree": 0}, "on_each_pair's_order": {"agree": 1, "disagree": 0}}, "r²SCAN+rVV10 against rev-vdW-DF2": {"on_each_member's_sign": {"agree": 2, "disagree": 0}, "on_each_pair's_order": {"agree": 1, "disagree": 0}, "mean_difference": 0.085, "mean_absolute_difference_as_percent_of_the_mean_size": 8.5, "mean_absolute_difference_in_changes_between_members_as_percent_of_their_mean_size": 19.2}, "optB88-vdW against rev-vdW-DF2": {"on_each_member's_sign": {"agree": 2, "disagree": 0}, "on_each_pair's_order": {"agree": 1, "disagree": 0}, "mean_difference": 0.05, "mean_absolute_difference_as_percent_of_the_mean_size": 5.0, "mean_absolute_difference_in_changes_between_members_as_percent_of_their_mean_size": 0.0}, "RPBE against rev-vdW-DF2": {"on_each_member's_sign": {"agree": 2, "disagree": 0}, "on_each_pair's_order": {"agree": 1, "disagree": 0}, "mean_difference": 0.045, "mean_absolute_difference_as_percent_of_the_mean_size": 4.5, "mean_absolute_difference_in_changes_between_members_as_percent_of_their_mean_size": 26.9}}}]}